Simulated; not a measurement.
{"formula": "Te4O9", "space_group": "R-3", "property": "doping limits", "method": {"name": "r²SCAN+rVV10 supercells of the charged native defects, at one k-point, corrected for their size, and set against HSE06's band edges", "program": "VASP 6.6.1, with our DFT code for the band edges and the permittivity, and pydefect 0.10.1 for the correction", "known_error": "Where two crystals' limits differed by 0.75 eV or more, the one with the lower value had reached the higher measured carrier density in 26 of 26 p-type pairs, mostly against three oxides, and 36 of 47 n-type ones, and in wide gaps the limits can be too hopeful by 0.7 eV or more."}, "notes": ["A limit is the Fermi level at which the first of these native defects costs nothing, and says nothing of whether a dopant dissolves or is shallow.", "The remaining notes are on the crystal's structure and ground state.", "The gap in r²SCAN+rVV10 is typically 20 to 30% too narrow, by our tests."], "caution": "Some of these results are doubtful; see the notes after them.", "values": {"host_band_gap_eV": 3.57, "p_type_limit_above_valence_band_eV": 1.01, "n_type_limit_below_conduction_band_eV": 0.56, "growth_for_these_limits": "the one that needs the least gas", "are_only_lower_bounds": true}, "structure": {"cell": {"a": 9.327, "c": 14.463}, "sites": [["Te", "6c", 0, 0, 0.1817], ["Te", "18f", 0.0214, 0.2847, 0.5808], ["O", "18f", 0.0187, 0.1736, 0.2593], ["O", "18f", 0.0303, 0.7713, 0.5461], ["O", "18f", 0.0328, 0.1795, 0.9004]], "relaxed_in": "r²SCAN+rVV10", "starting_structure": "a measured one from the Crystallography Open Database"}, "ground_state": {"method": "r²SCAN+rVV10", "program": "our DFT code", "energy_above_hull_meV_per_atom": 0, "magnetic_order": "none"}, "notes_on_the_results": {"notes": ["The limits are from vacancies of Te and O; interstitial Te and O; the antisites Te on O and O on Te. Net charges are in brackets, with any spin. The elements' usual charges are no guide here, so each is taken with its electrons paired at growing charges of both signs, up to one that is too great for it, and beyond 4 only as far as its ions' full charges lead. Unpaired electrons are tried where one of those states has a level for them. A listed state needn't be the defect's stable one anywhere in the gap, and at a high charge may include carriers that the host traps beside it. A defect that rebuilds its bonds in a way that wasn't calculated may cost less, which would make a limit too hopeful. The supercell has 104 atoms, and its images lie 11.8 Å apart. There, at one mean-value k-point, away from Γ, VASP relaxed 180 defect structures with PBEsol, and then, with r²SCAN+rVV10, each defect's best at each charge that it held. A relaxation stops, often at its first step in the second functional, once it is predicted to gain under 4 meV more in the first or 8 meV in the second, and that gain is counted. One that runs out of steps may have up to 50 meV left. The size correction (after Kumagai and Oba) uses a static permittivity of 7 to 22 by axis.", "Aligned by the mean electrostatic potential, HSE06's valence-band top lies 0.53 eV below r²SCAN+rVV10's, and its conduction-band bottom 0.28 eV above r²SCAN+rVV10's, whose gap is 2.76 eV with the supercell's settings. These values leave out spin–orbit coupling, which hardly changes the ground state's gap. The chemical potentials are bounded by the crystal's competing phases, calculated in our DFT code with r²SCAN+rVV10 at 0 K, and by O₂ at 1000 K and 1 bar, with free energies from CODATA and the NIST-JANAF tables. Any lower form of its own formula is ignored.", "p-type limit: 1.01 eV, counted from the valence-band top into the gap. With the Fermi level there, the O vacancy (2+) costs nothing. This is with chemical potentials, counted from the elements at 0 K, of −1.74 eV for Te and −0.81 eV for O, in equilibrium with solid TeO₂ from the Materials Project. By these energies the crystal can't form from O₂ at 1000 K and 1 bar (−1.10 eV for O), so the growth that needs the least of that gas is taken, whether or not it is the best. For p-type doping it is usually the worst.", "In that growth, with the Fermi level at the valence-band top, the formation energies, in the order in which the donors would pin it, are −2.03 eV for the O vacancy (2+), −5.53 eV for Te on O (6+), −4.78 eV for interstitial Te (6+), −3.16 eV for interstitial Te (4+), −5.24 eV for Te on O (7+, spin 1/2), −5.41 eV for Te on O (8+), −3.13 eV for interstitial Te (5+, spin 1/2), −2.22 eV for Te on O (4+), −0.98 eV for interstitial Te (3+, spin 1/2), −0.43 eV for Te on O (3+, spin 1/2), −0.20 eV for interstitial O (2+), −0.20 eV for interstitial O (3+, spin 1/2), 0.00 eV for interstitial Te (2+), 0.41 eV for interstitial O (4+), 0.91 eV for Te on O (2+), 3.69 eV for O on Te (4+), 5.19 eV for the Te vacancy (4+, spin 1), 4.22 eV for the Te vacancy (3+, spin 1/2), 1.91 eV for interstitial O (+, spin 1/2), 4.33 eV for O on Te (2+, spin 1), 4.40 eV for the Te vacancy (2+, spin 1), 2.93 eV for Te on O (+, spin 1/2), 4.98 eV for O on Te (+, spin 1/2) and 5.12 eV for the Te vacancy (+, spin 1/2). Where a defect costs more at a greater charge, by these energies it never takes that charge with the Fermi level in the gap. For a lower form of interstitial Te (2+) there is only a rough estimate from PBEsol, by which it would pin the Fermi level later. Around the O vacancy (2+), one O atom nearby moves 1.0 Å, to lie between two empty sites, and then has 2 Te at 1.96 to 2.02 Å.", "n-type limit: 0.56 eV, counted from the conduction-band bottom into the gap. With the Fermi level there, interstitial O (2−) costs nothing. This is in the same growth.", "In that growth, with the Fermi level at the conduction-band bottom, the formation energies, in the order in which the acceptors would pin it, are −1.12 eV for interstitial O (2−), −1.71 eV for interstitial O (4−), −1.15 eV for interstitial O (3−, spin 1/2), −1.49 eV for the Te vacancy (6−), −0.96 eV for the Te vacancy (4−), −0.10 eV for the O vacancy (2−), 0.01 eV for the O vacancy (4−), 0.17 eV for the O vacancy (3−, spin 1/2), 0.60 eV for the Te vacancy (3−, spin 1/2), 1.67 eV for O on Te (8−), 1.59 eV for O on Te (7−, spin 1/2), 1.65 eV for O on Te (4−), 1.48 eV for O on Te (3−, spin 1/2), 0.88 eV for interstitial O (−, spin 1/2), 1.80 eV for the Te vacancy (2−), 0.99 eV for the O vacancy (−, spin 1/2), 3.98 eV for Te on O (4−), 2.70 eV for O on Te (2−), 4.16 eV for Te on O (2−), 5.39 eV for interstitial Te (2−), 3.91 eV for the Te vacancy (−, spin 1/2), 4.57 eV for O on Te (−, spin 1/2) and 5.01 eV for Te on O (−, spin 1/2). Where a defect costs more at a greater charge, by these energies it never takes that charge with the Fermi level in the gap. For interstitial Te (4−) and O on Te (6−) there is only a rough estimate from PBEsol, by which each would pin the Fermi level later. Interstitial O (2−) has 3 Te at 2.18 to 2.24 Å and 3 O at 2.56 Å.", "HSE06 often falls short in a gap this wide. DD-RSH-CAM, a hybrid whose exact exchange follows the crystal's screening in r²SCAN, puts the band edges 4.4 eV apart, by our DFT code and without spin–orbit coupling. In oxides that is often 0.5 eV or more too wide. With its edges in place of HSE06's, the same defects would give a p-type limit of 1.58 eV and an n-type limit of 0.87 eV. In our tests on four oxides and nitrides, published n-type limits lay within about 0.2 eV of DD-RSH-CAM's, and three p-type ones between the two hybrids'.", "The Te vacancy (5+), the O vacancy (4+), the O vacancy (3+) and O on Te (3+) are left out, since each doesn't hold that charge here, and takes electrons from the valence band or from distant atoms. The Te vacancy (5−) and interstitial Te (−) are left out, since each doesn't hold that charge here, and gives electrons to the conduction band or to distant atoms. Te on O (3−) is left out, since it gave no energy, so a limit may in truth lie deeper in the gap. Whether a defect holds a charge was tested only in PBEsol or r²SCAN, so a state that is left out might be held with the Fermi level between r²SCAN's band edge and HSE06's. One of the runs for each of the Te vacancy (3+, spin 1/2), interstitial O (2−) and interstitial O (4−) gave no usable energy, so a cheaper form may have been missed. A hole or an electron in a wide orbital that is made of a band's own states is taken to move with that band's edge from r²SCAN to HSE06. The formation energies above include that change, which is 0.53 eV for the Te vacancy (4+, spin 1)."]}, "run_times": {"this_property": ["Our DFT code, r²SCAN single point (26 atoms, 32 k-points): 16 s on 4 vCPUs (Intel Xeon).", "Our DFT code, r²SCAN single point (26 atoms, 5×5×5 k-mesh): 8 s on 16 vCPUs (Intel Xeon).", "Our DFT code, r²SCAN single point with band energies, 3 runs (26 atoms, 32 k-points): from 12 s (bands at 15 k-points) to 16 s (bands at 48 k-points) on 16 vCPUs (AMD EPYC), summing to 43 s.", "Our DFT code, r²SCAN single point with band energies (26 atoms, 50 k-points, bands at 4 k-points): 10 s on 4 vCPUs (AMD EPYC).", "Our DFT code, HSE06 single point with band energies (26 atoms, 32 k-points, bands at 1 k-point): 55 s on 16 vCPUs (AMD EPYC).", "Our DFT code, r²SCAN DFPT Γ-point phonons, permittivity and Born charges with their ground state (26 atoms, 50 k-points, 72-point k-mesh for the field's response in a reduced basis): 12 min on 16 vCPUs (AMD EPYC).", "pydefect, finite-size charge corrections, 225 runs: 1 to 5 s each on 4 vCPUs, summing to 8.4 min.", "Our DFT code, r²SCAN DFPT permittivity and Born charges with their ground state (26 atoms, 50 k-points, 72-point k-mesh for the field's response in a reduced basis): 4.8 min on 16 vCPUs (AMD EPYC).", "Our DFT code, RPA@r²SCAN dielectric matrix at one q-point with its ground state (26 atoms, 4 k-points, 1,515 empty bands, 150 eV screening cutoff): 52 s on 16 vCPUs (AMD EPYC).", "Our DFT code, DD-RSH-CAM single point (26 atoms, 32 k-points): 78 s on 16 vCPUs (AMD EPYC).", "Our DFT code, DD-RSH-CAM's screened stand-in single point with band energies (26 atoms, 32 k-points, bands at 1 k-point): 82 s on 16 vCPUs (AMD EPYC).", "Its runs, timed or not, include those on the perfect crystal, and any on an element, but not those behind its hull of competing phases."]}}